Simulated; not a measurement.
{"material": "In₀.₁₈₇₅Al₀.₆₈₇₅Ga₀.₁₂₅N/Al₀.₃₁₂₅Ga₀.₆₈₇₅N on GaN(0001)", "family": "junctions of wurtzite nitrides and oxides", "design": {"substrate": "GaN", "face": "0001", "first": "In0.1875Al0.6875Ga0.125N", "second": "Al0.3125Ga0.6875N"}, "junction": "In₀.₁₈₇₅Al₀.₆₈₇₅Ga₀.₁₂₅N/Al₀.₃₁₂₅Ga₀.₆₈₇₅N on GaN(0001)", "substrate": "GaN", "face": "0001", "method": "VASP. Each layer is strained to the substrate's lattice and relaxed in r²SCAN+rVV10. Its band edges are HSE06's, plus the shift that spin–orbit coupling gives the valence edge in r²SCAN. A superlattice of the two, relaxed in r²SCAN, lines them up. An alloy's conduction edge is the centre of its lowest unfolded valley.", "check_against_measurements": {"summary": "Against ten measured wurtzite junctions, all with GaN or ZnO as one side, changes in the barrier for holes were worse than predicting none. That comes from ScAlN on GaN, which missed a second-hand value (Jin et al., 2020, as quoted by Lonergan et al., 2026) by 0.79 eV. Our DFT code gives the same barrier within 0.01, and the cause is unchecked. Scandium was left out of these rules after that was seen. The other nine missed by 0.07 on average, where their measured barriers average only 0.11 and none is over 0.25, so they miss the bar too. Of four barriers for electrons, two came out at about half the measured value, and one at over twice it. Larger barriers are unchecked, and the gaps weren't scored.", "properties": {"barrier for electrons": {"bar": "missed, with only four measured junctions against the six needed, which were 0.18 eV off on barriers that average 0.33", "least_change_taken_as_resolved": "0.35 eV"}, "barrier for holes": {"bar": "missed, with an error in a change of 0.25 eV, or 0.09 without one junction with scandium, where predicting no change has 0.17 and the bar is half of that", "least_change_taken_as_resolved": "0.35 eV"}}, "failed": {"barrier for holes, counting one junction with scandium, which was then left out of the family": "an error in a change of 0.25 eV, against a bar of 0.09 and 0.17 for predicting no change"}}, "limits": "The atoms are at rest and the interfaces abrupt. Each layer is taken as coherent and uniform, whether or not it could be grown so. This method's gaps are mostly too small, by up to about 0.3 eV in cubic III–V compounds, 0.5 in cubic II–VI ones and 0.9 in ZnO, so it can close a narrow gap that is really open. On this polar face the layers' polarisation gives them fields. The barriers are the steps at the interfaces, without those. An alloy's small cell can split its top valence bands without any strain, which lifts its valence edge. The small cell also mixes the valleys, so the conduction edge can lie 0.3 eV above the cell's lowest level, and is then uncertain by about 0.1. The line-up is the mean over two cuts of the alloy's cell, of which the first is shown.", "definition": "A barrier is the step in energy that a carrier meets in passing from the first layer into the second, as the mean of the superlattice's two interfaces. For electrons it is the second layer's conduction edge less the first's, and for holes the first layer's valence edge less the second's.", "barriers_eV": {"HSE06": {"electrons": 0.117, "holes": -0.101}, "HSE06 with spin–orbit coupling": {"electrons": 0.117, "holes": -0.103}}, "alignment_as_calculated": "of type II, with electrons in the first layer and holes in the second, whose edges lie 3.68 eV apart, though its smaller barrier is near enough to zero for the method's error to change the type", "fields_along_0001_in_the_superlattices_layers_MV_per_cm": [0.4, -0.1], "first_layer": {"material": "In0.1875Al0.6875Ga0.125N", "cell": "one special quasirandom structure of 32 atoms", "unstrained_a_by_Vegards_law_A": 3.194, "mean_strain_in_plane_percent": -0.38, "strain_along_growth_axis_percent": 0.44, "mean_tensile_stress_in_plane_GPa": -1.5, "mean_bond_lengths_A": {"Al–N": 1.905, "Ga–N": 1.957, "In–N": 2.097}, "band_gap_eV": {"HSE06": 3.78, "HSE06 with spin–orbit coupling": 3.781}, "HSE06_valleys_above_conduction_edge_eV": {"Γ": [0.0], "U": [1.76, 1.76, 1.77], "K": [2.24], "M": [2.65, 2.6, 2.63]}, "r2SCAN_splitting_of_top_two_valence_bands_by_strain_and_the_cells_low_symmetry_eV": 0.099, "structure_before_relaxing": {"cell_A": [[6.364, 0.0, 0.0], [-3.182, 5.511, 0.0], [0.0, 0.0, 10.295]], "symbols": ["Al", "N", "In", "N", "Al", "N", "Al", "N", "In", "N", "Al", "N", "Ga", "N", "Al", "N", "Al", "N", "Al", "N", "In", "N", "Al", "N", "Al", "N", "Al", "N", "Ga", "N", "Al", "N"], "positions_A": [[0.0, 1.837, 1.287], [0.0, 1.837, 3.217], [1.591, 0.919, 3.861], [1.591, 0.919, 0.643], [0.0, 1.837, 6.435], [0.0, 1.837, 8.365], [1.591, 0.919, 9.008], [1.591, 0.919, 5.791], [-1.591, 4.593, 1.287], [-1.591, 4.593, 3.217], [0.0, 3.674, 3.861], [0.0, 3.674, 0.643], [-1.591, 4.593, 6.435], [-1.591, 4.593, 8.365], [0.0, 3.674, 9.008], [0.0, 3.674, 5.791], [3.182, 1.837, 1.287], [3.182, 1.837, 3.217], [4.773, 0.919, 3.861], [4.773, 0.919, 0.643], [3.182, 1.837, 6.435], [3.182, 1.837, 8.365], [4.773, 0.919, 9.008], [4.773, 0.919, 5.791], [1.591, 4.593, 1.287], [1.591, 4.593, 3.217], [3.182, 3.674, 3.861], [3.182, 3.674, 0.643], [1.591, 4.593, 6.435], [1.591, 4.593, 8.365], [3.182, 3.674, 9.008], [3.182, 3.674, 5.791]]}, "structure_after_relaxing": {"cell_A": [[6.364, 0.0, 0.0], [-3.182, 5.511, 0.0], [0.0, 0.0, 10.317]], "symbols": ["Al", "N", "In", "N", "Al", "N", "Al", "N", "In", "N", "Al", "N", "Ga", "N", "Al", "N", "Al", "N", "Al", "N", "In", "N", "Al", "N", "Al", "N", "Al", "N", "Ga", "N", "Al", "N"], "positions_A": [[-0.007, 1.861, 1.23], [-0.119, 1.933, 3.116], [1.577, 0.954, 3.88], [1.576, 1.062, 0.615], [-0.021, 1.824, 6.487], [-0.037, 1.832, 8.403], [1.563, 0.935, 9.035], [1.476, 0.882, 5.99], [-1.575, 4.575, 1.256], [-1.576, 4.452, 3.359], [0.009, 3.656, 3.874], [0.141, 3.606, 0.552], [-1.6, 4.559, 6.485], [-1.605, 4.578, 8.491], [0.017, 3.661, 8.994], [0.012, 3.614, 5.81], [3.182, 1.856, 1.22], [3.303, 1.916, 3.137], [4.791, 0.93, 3.766], [4.78, 0.903, 0.669], [3.242, 1.838, 6.502], [3.19, 1.833, 8.616], [4.78, 0.905, 9.082], [4.92, 0.887, 5.676], [1.582, 4.579, 1.27], [1.579, 4.587, 3.205], [3.175, 3.677, 3.826], [3.044, 3.624, 0.608], [1.602, 4.606, 6.423], [1.589, 4.607, 8.408], [3.148, 3.678, 9.058], [3.174, 3.769, 5.712]]}}, "second_layer": {"material": "Al0.3125Ga0.6875N", "cell": "one special quasirandom structure of 32 atoms", "unstrained_a_by_Vegards_law_A": 3.157, "mean_strain_in_plane_percent": 0.79, "strain_along_growth_axis_percent": -0.25, "mean_tensile_stress_in_plane_GPa": 3.8, "mean_bond_lengths_A": {"Al–N": 1.904, "Ga–N": 1.953}, "band_gap_eV": {"HSE06": 3.796, "HSE06 with spin–orbit coupling": 3.795}, "HSE06_valleys_above_conduction_edge_eV": {"Γ": [0.0], "U": [1.82, 1.82, 1.81], "K": [2.54], "M": [2.58, 2.58, 2.59]}, "r2SCAN_splitting_of_top_two_valence_bands_by_strain_and_the_cells_low_symmetry_eV": 0.028, "structure_before_relaxing": {"cell_A": [[6.364, 0.0, 0.0], [-3.182, 5.511, 0.0], [0.0, 0.0, 10.182]], "symbols": ["Al", "N", "Ga", "N", "Al", "N", "Ga", "N", "Al", "N", "Ga", "N", "Ga", "N", "Ga", "N", "Ga", "N", "Al", "N", "Ga", "N", "Ga", "N", "Al", "N", "Ga", "N", "Ga", "N", "Ga", "N"], "positions_A": [[0.0, 1.837, 1.273], [0.0, 1.837, 3.182], [1.591, 0.919, 3.818], [1.591, 0.919, 0.636], [0.0, 1.837, 6.364], [0.0, 1.837, 8.273], [1.591, 0.919, 8.909], [1.591, 0.919, 5.727], [-1.591, 4.593, 1.273], [-1.591, 4.593, 3.182], [0.0, 3.674, 3.818], [0.0, 3.674, 0.636], [-1.591, 4.593, 6.364], [-1.591, 4.593, 8.273], [0.0, 3.674, 8.909], [0.0, 3.674, 5.727], [3.182, 1.837, 1.273], [3.182, 1.837, 3.182], [4.773, 0.919, 3.818], [4.773, 0.919, 0.636], [3.182, 1.837, 6.364], [3.182, 1.837, 8.273], [4.773, 0.919, 8.909], [4.773, 0.919, 5.727], [1.591, 4.593, 1.273], [1.591, 4.593, 3.182], [3.182, 3.674, 3.818], [3.182, 3.674, 0.636], [1.591, 4.593, 6.364], [1.591, 4.593, 8.273], [3.182, 3.674, 8.909], [3.182, 3.674, 5.727]]}, "structure_after_relaxing": {"cell_A": [[6.364, 0.0, 0.0], [-3.182, 5.511, 0.0], [0.0, 0.0, 10.204]], "symbols": ["Al", "N", "Ga", "N", "Al", "N", "Ga", "N", "Al", "N", "Ga", "N", "Ga", "N", "Ga", "N", "Ga", "N", "Al", "N", "Ga", "N", "Ga", "N", "Al", "N", "Ga", "N", "Ga", "N", "Ga", "N"], "positions_A": [[-0.003, 1.836, 1.273], [-0.037, 1.817, 3.164], [1.582, 0.918, 3.806], [1.553, 0.902, 0.685], [-0.005, 1.835, 6.351], [-0.003, 1.839, 8.25], [1.581, 0.923, 8.928], [1.556, 0.937, 5.763], [-1.589, 4.593, 1.259], [-1.589, 4.595, 3.149], [-0.0, 3.672, 3.796], [0.002, 3.67, 0.707], [-1.587, 4.592, 6.366], [-1.588, 4.591, 8.317], [0.002, 3.665, 8.939], [0.001, 3.634, 5.753], [3.185, 1.833, 1.273], [3.216, 1.814, 3.225], [4.781, 0.917, 3.802], [4.812, 0.899, 0.68], [3.189, 1.832, 6.354], [3.184, 1.836, 8.313], [4.782, 0.921, 8.93], [4.812, 0.937, 5.706], [1.589, 4.596, 1.271], [1.587, 4.636, 3.169], [3.181, 3.681, 3.795], [3.179, 3.713, 0.695], [1.589, 4.599, 6.356], [1.588, 4.593, 8.307], [3.18, 3.676, 8.939], [3.183, 3.677, 5.742]]}}, "superlattice_before_relaxing": {"cell_A": [[6.364, 0.0, 0.0], [-3.182, 5.511, 0.0], [0.0, 0.0, 30.782]], "symbols": ["Al", "N", "In", "N", "Al", "N", "Al", "N", "In", "N", "Al", "N", "Ga", "N", "Al", "N", "Al", "N", "Al", "N", "In", "N", "Al", "N", "Al", "N", "Al", "N", "Ga", "N", "Al", "N", "Al", "N", "In", "N", "In", "N", "Al", "N", "Al", "N", "Al", "N", "Al", "N", "Al", "N", "Al", "N", "Ga", "N", "Al", "N", "Ga", "N", "Al", "N", "Ga", "N", "Ga", "N", "Ga", "N", "Ga", "N", "Al", "N", "Ga", "N", "Ga", "N", "Al", "N", "Ga", "N", "Ga", "N", "Ga", "N", "Al", "N", "Ga", "N", "Al", "N", "Ga", "N", "Ga", "N", "Al", "N", "Al", "N", "Ga", "N"], "positions_A": [[-0.007, 1.861, 1.23], [-0.119, 1.933, 3.116], [1.577, 0.954, 3.88], [1.576, 1.062, 0.615], [-0.021, 1.824, 6.487], [-0.037, 1.832, 8.403], [1.563, 0.935, 9.035], [1.476, 0.882, 5.99], [-1.575, 4.575, 1.256], [-1.576, 4.452, 3.359], [0.009, 3.656, 3.874], [0.141, 3.606, 0.552], [-1.6, 4.559, 6.485], [-1.605, 4.578, 8.491], [0.017, 3.661, 8.994], [0.012, 3.614, 5.81], [3.182, 1.856, 1.22], [3.303, 1.916, 3.137], [4.791, 0.93, 3.766], [4.78, 0.903, 0.669], [3.242, 1.838, 6.502], [3.19, 1.833, 8.616], [4.78, 0.905, 9.082], [4.92, 0.887, 5.676], [1.582, 4.579, 1.27], [1.579, 4.587, 3.205], [3.175, 3.677, 3.826], [3.044, 3.624, 0.608], [1.602, 4.606, 6.423], [1.589, 4.607, 8.408], [3.148, 3.678, 9.058], [3.174, 3.769, 5.712], [-0.007, 1.861, 11.547], [-0.119, 1.933, 13.433], [1.577, 0.954, 14.197], [1.576, 1.062, 10.932], [-1.575, 4.575, 11.573], [-1.576, 4.452, 13.676], [0.009, 3.656, 14.191], [0.141, 3.606, 10.869], [3.182, 1.856, 11.537], [3.303, 1.916, 13.454], [4.791, 0.93, 14.083], [4.78, 0.903, 10.986], [1.582, 4.579, 11.587], [1.579, 4.587, 13.522], [3.175, 3.677, 14.143], [3.044, 3.624, 10.925], [-0.003, 1.836, 16.748], [-0.037, 1.817, 18.64], [1.582, 0.918, 19.282], [1.553, 0.902, 16.161], [-0.005, 1.835, 21.826], [-0.003, 1.839, 23.725], [1.581, 0.923, 24.404], [1.556, 0.937, 21.238], [-1.589, 4.593, 16.735], [-1.589, 4.595, 18.625], [-0.0, 3.672, 19.271], [0.002, 3.67, 16.183], [-1.587, 4.592, 21.842], [-1.588, 4.591, 23.792], [0.002, 3.665, 24.415], [0.001, 3.634, 21.229], [3.185, 1.833, 16.748], [3.216, 1.814, 18.7], [4.781, 0.917, 19.278], [4.812, 0.899, 16.156], [3.189, 1.832, 21.829], [3.184, 1.836, 23.788], [4.782, 0.921, 24.406], [4.812, 0.937, 21.182], [1.589, 4.596, 16.746], [1.587, 4.636, 18.645], [3.181, 3.681, 19.27], [3.179, 3.713, 16.171], [1.589, 4.599, 21.831], [1.588, 4.593, 23.782], [3.18, 3.676, 24.415], [3.183, 3.677, 21.217], [-0.003, 1.836, 26.952], [-0.037, 1.817, 28.844], [1.582, 0.918, 29.486], [1.553, 0.902, 26.365], [-1.589, 4.593, 26.939], [-1.589, 4.595, 28.829], [-0.0, 3.672, 29.475], [0.002, 3.67, 26.387], [3.185, 1.833, 26.952], [3.216, 1.814, 28.905], [4.781, 0.917, 29.482], [4.812, 0.899, 26.36], [1.589, 4.596, 26.951], [1.587, 4.636, 28.849], [3.181, 3.681, 29.475], [3.179, 3.713, 26.375]]}, "superlattice_after_relaxing": {"cell_A": [[6.364, 0.0, 0.0], [-3.182, 5.511, 0.0], [0.0, 0.0, 30.782]], "symbols": ["Al", "N", "In", "N", "Al", "N", "Al", "N", "In", "N", "Al", "N", "Ga", "N", "Al", "N", "Al", "N", "Al", "N", "In", "N", "Al", "N", "Al", "N", "Al", "N", "Ga", "N", "Al", "N", "Al", "N", "In", "N", "In", "N", "Al", "N", "Al", "N", "Al", "N", "Al", "N", "Al", "N", "Al", "N", "Ga", "N", "Al", "N", "Ga", "N", "Al", "N", "Ga", "N", "Ga", "N", "Ga", "N", "Ga", "N", "Al", "N", "Ga", "N", "Ga", "N", "Al", "N", "Ga", "N", "Ga", "N", "Ga", "N", "Al", "N", "Ga", "N", "Al", "N", "Ga", "N", "Ga", "N", "Al", "N", "Al", "N", "Ga", "N"], "positions_A": [[-0.001, 1.863, 1.238], [-0.114, 1.933, 3.128], [1.585, 0.959, 3.891], [1.602, 1.074, 0.663], [-0.016, 1.829, 6.504], [-0.038, 1.836, 8.421], [1.56, 0.937, 9.053], [1.479, 0.887, 6.004], [-1.571, 4.58, 1.272], [-1.568, 4.457, 3.379], [0.018, 3.659, 3.883], [0.15, 3.613, 0.6], [-1.595, 4.564, 6.5], [-1.606, 4.581, 8.508], [0.014, 3.665, 9.016], [0.017, 3.617, 5.823], [3.208, 1.859, 1.251], [3.319, 1.921, 3.162], [4.803, 0.933, 3.791], [4.785, 0.916, 0.64], [3.245, 1.842, 6.521], [3.188, 1.836, 8.635], [4.778, 0.908, 9.096], [4.924, 0.891, 5.699], [1.598, 4.592, 1.269], [1.593, 4.595, 3.214], [3.185, 3.684, 3.846], [3.058, 3.616, 0.626], [1.604, 4.608, 6.442], [1.586, 4.609, 8.426], [3.145, 3.683, 9.072], [3.177, 3.773, 5.732], [-0.018, 1.862, 11.566], [-0.137, 1.932, 13.456], [1.582, 0.97, 14.188], [1.567, 1.063, 10.951], [-1.588, 4.575, 11.594], [-1.596, 4.456, 13.702], [0.0, 3.662, 14.197], [0.133, 3.609, 10.894], [3.177, 1.86, 11.541], [3.3, 1.924, 13.448], [4.766, 0.937, 14.112], [4.775, 0.905, 10.998], [1.578, 4.583, 11.604], [1.576, 4.591, 13.543], [3.164, 3.663, 14.178], [3.035, 3.629, 10.936], [-0.03, 1.833, 16.741], [-0.063, 1.812, 18.628], [1.571, 0.903, 19.234], [1.547, 0.898, 16.3], [-0.006, 1.828, 21.806], [0.001, 1.837, 23.709], [1.583, 0.919, 24.395], [1.549, 0.929, 21.205], [-1.599, 4.56, 16.706], [-1.598, 4.567, 18.599], [-0.005, 3.664, 19.249], [0.007, 3.652, 16.113], [-1.591, 4.588, 21.82], [-1.587, 4.588, 23.775], [-0.0, 3.661, 24.406], [-0.002, 3.628, 21.209], [3.201, 1.831, 16.748], [3.219, 1.809, 18.693], [4.772, 0.905, 19.272], [4.804, 0.895, 16.04], [3.18, 1.825, 21.806], [3.182, 1.833, 23.77], [4.783, 0.92, 24.384], [4.807, 0.926, 21.172], [1.583, 4.592, 16.689], [1.58, 4.634, 18.601], [3.169, 3.675, 19.252], [3.159, 3.692, 16.089], [1.583, 4.59, 21.821], [1.588, 4.588, 23.774], [3.184, 3.673, 24.404], [3.175, 3.672, 21.199], [-0.001, 1.834, 26.943], [-0.035, 1.815, 28.837], [1.594, 0.947, 29.487], [1.558, 0.902, 26.361], [-1.586, 4.596, 26.947], [-1.585, 4.603, 28.854], [0.033, 3.673, 29.447], [0.004, 3.672, 26.384], [3.195, 1.833, 26.939], [3.232, 1.817, 28.891], [4.786, 0.916, 29.494], [4.818, 0.903, 26.338], [1.596, 4.604, 26.929], [1.599, 4.653, 28.819], [3.164, 3.679, 29.466], [3.188, 3.715, 26.367]]}, "run_times": ["r²SCAN+rVV10 relaxation of a strained layer in VASP, 2 runs (32 atoms): 610 to 1,610 s each on 16 vCPUs (AMD EPYC, Intel Xeon).", "r²SCAN and HSE06 levels of a strained layer in VASP, 2 runs (32 atoms): 998 to 1,461 s each on 16 vCPUs (AMD EPYC).", "r²SCAN levels of a strained layer, without and with spin–orbit coupling, in VASP, 2 runs (32 atoms): 439 to 455 s each on 16 vCPUs (AMD EPYC).", "r²SCAN relaxation of the superlattice in VASP, 2 runs (96 atoms): 1,866 to 3,984 s each on 60 vCPUs (AMD EPYC, Intel Xeon)."]}